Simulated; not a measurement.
{"formula": "CuHg2GaS4", "space_group": "I-4", "property": "dielectric response", "method": {"name": "r²SCAN perturbation theory, at 0 K", "program": "dft", "known_error": "In our tests against measurements, in r²SCAN, electronic permittivities were typically 5% off (81 crystals)."}, "notes": ["The remaining notes are on the crystal's structure and ground state.", "The ground state's two gaps alone don't show whether spin–orbit coupling has inverted the bands.", "r²SCAN puts Cu's and Ag's filled d levels too high, so such a compound's gap is typically 0.6 to 1.1 eV too narrow, and can close."], "caution": "Some of these results are doubtful; see the notes after them.", "structure": {"cell": {"a": 5.661, "c": 10.972}, "sites": [["Cu", "2a", 0, 0, 0], ["Hg", "2b", 0, 0, 0.5], ["Hg", "2c", 0, 0.5, 0.25], ["Ga", "2d", 0, 0.5, 0.75], ["S", "8g", 0.2075, 0.2506, 0.8758]], "relaxed_in": "r²SCAN", "starting_structure": "a calculated one from the Alexandria database"}, "values": {"static_permittivity": null, "electronic_permittivity": null, "ionic_permittivity": null, "refractive_index": null, "principal_refractive_indices": null, "birefringence": null, "reflectance_below_the_gap": null, "electronic_polarisability_Å3_per_formula_unit": null, "static_permittivity_tensor": null, "electronic_permittivity_tensor": null, "born_charges_e": null, "infrared_active_frequencies_cm-1": null, "permittivity_that_each_adds": null, "other_optical_frequencies_cm-1": null, "highest_polar_longitudinal_frequency_cm-1": null}, "ground_state": {"method": "r²SCAN", "program": "dft", "energy_above_hull_meV_per_atom": 17, "magnetic_order": "none"}, "notes_on_the_results": {"notes": ["The k-mesh may be coarse for the vibrations. It wasn't refined further, since a small error in their forces would change the static permittivity by under 4%.", "The numbers that follow are only as calculated, and are too unsure to count as results. In r²SCAN the least direct gap is only 0.18 eV, which is too small for us to rely on the response to a field. The response to a field didn't converge with the k-points. The DFT code puts the error of ε∞ at 1.5.", "Electronic permittivity ε∞, with the ions held: 11.00 in the plane of a and b and 10.13 along c, with a mean of 10.71. Well below the gap and above the vibrations, the mean gives a refractive index of 3.272, and the birefringence is 0.135, with the lower index for a field along c. The least direct gap is only 0.18 eV in r²SCAN, whose gaps are usually too narrow, so the electronic permittivity and the figures that follow from it may be too large. In our tests r²SCAN's ε∞ was 7% above measurement in GaAs, but 29% in Cu₂O, whose band edge has d states.", "Born charges in e, as means over directions: Cu +1.01, Hg1 +2.77, Hg2 +2.76 (principal values +2.46, +2.90 and +2.90), Ga +2.71, S −2.31 (principal values −3.03, −2.47 and −1.43).", "Static permittivity, with the ions free and the cell held: 17.7 in the plane of a and b and 22.4 along c, with a mean of 19.3. Of the 8.58 that the ions add to the mean permittivity, 2.19 comes from the vibration at 45 cm⁻¹ (kinetic energy 50% Hg, 27% Cu and 15% S), 2.04 from that at 229 cm⁻¹ (75% S and 17% Ga) and 0.91 from that at 226 cm⁻¹ (72% S and 23% Ga). The lowest vibration that adds 0.1 or more is at 36 cm⁻¹ (88% Hg), and adds 0.32. The polar vibrations' mean frequency, weighted by what each adds and taken over inverse squares, is 69 cm⁻¹.", "Optical vibrations at Γ, without the longitudinal shift, in cm⁻¹: 36* (×2), 45*, 47*, 82* (×2), 136* (×2), 143*, 226*, 229* (×2), 255* (×2), 268, 274, 293*, 327, 327* (×2), 339*. Those marked * are infrared-active. The lowest optical vibration's kinetic energy is 88% Hg, and the highest one's 77% S and 23% Ga. With the field that a long polar wave brings, the highest frequency in any direction is 348 cm⁻¹.", "Spin–orbit coupling may invert the bands, and these values, which leave it out, could then be far off."]}, "run_times": {"this_property": ["r²SCAN DFPT Γ-point phonons, permittivity and Born charges with their ground state (8 atoms, 245 k-points): 32 min on 16 vCPUs (AMD EPYC).", "r²SCAN DFPT permittivity and Born charges with their ground state (8 atoms, 864 k-points): 2.7 h on 32 vCPUs (Intel Xeon).", "Together these used 94 vCPU-hours."]}}